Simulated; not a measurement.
{"formula": "Pb3ZrF10", "space_group": "Cmcm", "property": "phonon spectrum", "method": {"name": "harmonic phonons by finite displacements in r²SCAN", "program": "Our DFT code for the forces and phonopy 4.13 for the interpolation, with our own scripts for the force constants and sums", "known_error": "In our tests of r²SCAN, 11 of 136 crystals with a measured structure had an imaginary mode, and in 7 crystals whose lowest mode was at 20i to 73i cm⁻¹, VASP's lay within 9 cm⁻¹ of it."}, "notes": ["The force constants are from frozen waves at 6 distinct wavevectors, on a superlattice that is at least 12 Å across.", "The LO–TO splitting is from Born charges and ε∞ found by perturbation theory in our DFT code with r²SCAN.", "The optical frequencies at Γ are without the shift of the longitudinal modes.", "The zone's boundary is listed only where a wave doubles the cell.", "The dispersion's lines are in the reciprocal axes of the conventional cell, and run from Γ up to the wave that doubles the primitive cell. A point with * is interpolated, which is least sure for the lowest branches, and can make a real mode imaginary. At ζ = 0 the longitudinal modes have their shift for that direction.", "A negative frequency is an imaginary one.", "Wavevectors q are in the reciprocal axes of the conventional cell. After ≡ comes the shortest equivalent one.", "The vibrations are calculated without spin–orbit coupling, which can shift them with such heavy atoms.", "The remaining notes are on the crystal's structure and ground state.", "The gap of a halide in r²SCAN is typically 25 to 35% too narrow, by our tests.", "With spin–orbit coupling a gap in r²SCAN is usually too narrow, so it needn't be nearer the real one than the gap without."], "caution": "Some of these results are doubtful; see the notes after them.", "values": {"has_imaginary_modes": true, "most_imaginary_frequency_cm-1": -48, "most_imaginary_at": "q = (1, 0, 0) ≡ (0, 1, 0)", "highest_frequency_cm-1": 555, "optical_frequencies_at_gamma_cm-1": [-37, -37, 22, 33, 35, 43, 48, 52, 54, 57, 65, 68, 71, 73, 74, 81, 82, 87, 90, 96, 96, 100, 102, 106, 110, 112, 122, 129, 132, 150, 153, 155, 177, 179, 180, 199, 199, 199, 200, 205, 209, 210, 216, 222, 222, 227, 235, 240, 254, 258, 267, 274, 280, 280, 282, 286, 288, 293, 298, 302, 317, 323, 345, 347, 348, 352, 353, 356, 361, 368, 369, 385, 387, 396, 400, 425, 429, 434, 441, 545, 548], "highest_longitudinal_frequency_at_gamma_cm-1": 555, "frequencies_at_zone_boundary_cm-1": {"q = (1, 0, 0) ≡ (0, 1, 0)": [-48, -36, -16, 27, 36, 41, 42, 49, 49, 54, 59, 59, 65, 66, 71, 76, 77, 77, 78, 87, 96, 98, 98, 100, 100, 107, 107, 107, 109, 134, 135, 141, 143, 144, 151, 159, 180, 180, 188, 190, 198, 210, 211, 215, 221, 229, 232, 237, 242, 242, 250, 254, 257, 276, 278, 280, 285, 286, 286, 289, 291, 292, 302, 320, 324, 326, 345, 347, 349, 352, 358, 358, 360, 370, 391, 399, 402, 415, 432, 444, 460, 471, 549, 549], "q = (1/2, 1/2, 0)": [-42, -29, -19, 31, 32, 35, 41, 48, 53, 55, 55, 58, 58, 62, 71, 73, 75, 75, 82, 85, 87, 95, 98, 100, 102, 104, 113, 117, 122, 128, 133, 134, 143, 147, 158, 169, 182, 186, 191, 194, 194, 210, 212, 214, 215, 220, 226, 233, 234, 240, 245, 260, 262, 272, 273, 274, 280, 283, 285, 292, 293, 306, 314, 320, 329, 334, 346, 347, 347, 350, 363, 365, 370, 373, 375, 385, 411, 420, 433, 442, 445, 465, 546, 550], "q = (1, 0, 1/2)": [-12, -12, 35, 35, 39, 39, 46, 46, 56, 56, 57, 57, 65, 65, 72, 72, 82, 82, 88, 88, 91, 91, 96, 96, 97, 97, 108, 108, 127, 127, 135, 135, 146, 146, 176, 176, 188, 188, 189, 189, 192, 192, 202, 202, 224, 224, 226, 226, 240, 240, 257, 257, 266, 266, 269, 269, 279, 279, 292, 292, 305, 305, 311, 311, 311, 311, 344, 344, 351, 351, 367, 367, 370, 370, 382, 382, 399, 399, 422, 422, 522, 522, 523, 523], "q = (1/2, 1/2, 1/2)": [23, 23, 38, 38, 40, 40, 42, 42, 52, 52, 58, 58, 61, 61, 75, 75, 79, 79, 86, 86, 94, 94, 98, 98, 107, 107, 118, 118, 125, 125, 132, 132, 140, 140, 163, 163, 182, 182, 194, 194, 198, 198, 209, 209, 216, 216, 224, 224, 234, 234, 252, 252, 268, 268, 282, 282, 282, 282, 286, 286, 303, 303, 317, 317, 330, 330, 342, 342, 356, 356, 362, 362, 370, 370, 376, 376, 386, 386, 420, 420, 522, 522, 525, 525], "q = (0, 0, 1/2)": [32, 32, 35, 35, 37, 37, 43, 43, 49, 49, 52, 52, 63, 63, 70, 70, 73, 73, 83, 83, 98, 98, 102, 102, 111, 111, 117, 117, 130, 130, 137, 137, 146, 146, 153, 153, 173, 173, 190, 190, 201, 201, 208, 208, 220, 220, 228, 228, 231, 231, 250, 250, 265, 265, 269, 269, 286, 286, 302, 302, 311, 311, 326, 326, 328, 328, 344, 344, 349, 349, 365, 365, 376, 376, 381, 381, 387, 387, 395, 395, 520, 520, 529, 529]}, "dispersion_cm-1": {"(ζ, 0, 0)": {"ζ = 0": [-37, -37, 0, 0, 0, 22, 33, 35, 43, 48, 54, 54, 57, 65, 68, 71, 73, 74, 81, 87, 90, 91, 96, 100, 102, 106, 110, 112, 121, 129, 132, 148, 150, 153, 155, 177, 179, 199, 199, 199, 200, 205, 207, 209, 216, 222, 222, 227, 231, 235, 240, 254, 258, 267, 274, 280, 280, 282, 286, 288, 298, 302, 317, 323, 333, 345, 348, 352, 353, 356, 359, 367, 368, 369, 385, 387, 396, 425, 429, 434, 441, 467, 545, 548], "ζ = 1/2*": [-44, -27, -27, 30, 30, 42, 45, 45, 48, 50, 55, 58, 61, 64, 67, 71, 74, 75, 83, 90, 93, 93, 98, 99, 99, 106, 112, 117, 121, 129, 138, 141, 143, 146, 151, 167, 182, 187, 187, 192, 204, 209, 212, 212, 216, 217, 229, 238, 240, 241, 245, 252, 254, 270, 276, 279, 279, 281, 283, 291, 293, 310, 316, 322, 327, 331, 346, 346, 346, 356, 358, 361, 364, 364, 387, 397, 408, 421, 433, 442, 445, 464, 546, 549], "ζ = 1": [-48, -36, -16, 27, 36, 41, 42, 49, 49, 54, 59, 59, 65, 66, 71, 76, 77, 77, 78, 87, 96, 98, 98, 100, 100, 107, 107, 107, 109, 134, 135, 141, 143, 144, 151, 159, 180, 180, 188, 190, 198, 210, 211, 215, 221, 229, 232, 237, 242, 242, 250, 254, 257, 276, 278, 280, 285, 286, 286, 289, 291, 292, 302, 320, 324, 326, 345, 347, 349, 352, 358, 358, 360, 370, 391, 399, 402, 415, 432, 444, 460, 471, 549, 549]}, "(0, ζ, 0)": {"ζ = 0": [-37, -37, 0, 0, 0, 22, 33, 35, 43, 48, 52, 54, 57, 65, 68, 71, 73, 81, 82, 87, 90, 96, 96, 97, 100, 106, 110, 112, 122, 129, 129, 132, 150, 153, 168, 177, 179, 180, 199, 199, 200, 205, 209, 210, 211, 216, 222, 222, 235, 240, 254, 256, 258, 274, 280, 280, 282, 286, 288, 292, 293, 298, 317, 323, 326, 345, 347, 348, 353, 356, 361, 368, 369, 370, 387, 396, 397, 400, 425, 434, 441, 470, 545, 555], "ζ = 1/2*": [-38, -37, 13, 18, 24, 38, 39, 44, 49, 49, 55, 56, 59, 66, 66, 70, 77, 78, 80, 89, 89, 91, 98, 99, 100, 106, 107, 112, 119, 120, 138, 142, 147, 148, 157, 168, 177, 178, 189, 199, 199, 206, 210, 217, 219, 225, 228, 232, 234, 241, 247, 256, 260, 276, 277, 278, 285, 286, 288, 289, 290, 296, 314, 319, 323, 344, 345, 348, 349, 350, 357, 365, 365, 369, 382, 397, 401, 420, 433, 441, 442, 470, 546, 553], "ζ = 1": [-48, -36, -16, 27, 36, 41, 42, 49, 49, 54, 59, 59, 65, 66, 71, 76, 77, 77, 78, 87, 96, 98, 98, 100, 100, 107, 107, 107, 109, 134, 135, 141, 143, 144, 151, 159, 180, 180, 188, 190, 198, 210, 211, 215, 221, 229, 232, 237, 242, 242, 250, 254, 257, 276, 278, 280, 285, 286, 286, 289, 291, 292, 302, 320, 324, 326, 345, 347, 349, 352, 358, 358, 360, 370, 391, 399, 402, 415, 432, 444, 460, 471, 549, 549]}, "(0, 0, ζ)": {"ζ = 0": [-37, -29, 0, 0, 0, 22, 33, 35, 48, 52, 54, 57, 57, 65, 68, 71, 74, 81, 82, 87, 90, 96, 96, 100, 102, 106, 110, 112, 119, 122, 129, 132, 153, 155, 177, 179, 180, 195, 199, 199, 200, 205, 208, 209, 210, 216, 222, 227, 235, 235, 240, 258, 258, 267, 274, 280, 280, 282, 286, 293, 298, 302, 317, 323, 324, 345, 347, 348, 352, 353, 356, 361, 368, 369, 385, 387, 396, 400, 425, 429, 441, 513, 545, 548], "ζ = 1/4*": [-19, -17, 22, 24, 31, 33, 44, 46, 49, 52, 54, 58, 61, 64, 65, 69, 74, 77, 89, 89, 92, 94, 96, 98, 105, 112, 117, 118, 119, 128, 130, 133, 145, 152, 163, 165, 177, 183, 192, 197, 201, 202, 204, 211, 214, 218, 224, 230, 231, 237, 240, 258, 266, 271, 273, 274, 276, 289, 292, 301, 303, 307, 313, 325, 333, 339, 344, 347, 350, 352, 356, 366, 369, 371, 372, 387, 393, 399, 406, 411, 484, 517, 540, 541], "ζ = 1/2": [32, 32, 35, 35, 37, 37, 43, 43, 49, 49, 52, 52, 63, 63, 70, 70, 73, 73, 83, 83, 98, 98, 102, 102, 111, 111, 117, 117, 130, 130, 137, 137, 146, 146, 153, 153, 173, 173, 190, 190, 201, 201, 208, 208, 220, 220, 228, 228, 231, 231, 250, 250, 265, 265, 269, 269, 286, 286, 302, 302, 311, 311, 326, 326, 328, 328, 344, 344, 349, 349, 365, 365, 376, 376, 381, 381, 387, 387, 395, 395, 520, 520, 529, 529]}}, "density_of_states": {"bin_width_cm-1": 40, "percent_of_modes": [5, 14, 13, 7, 8, 11, 8, 9, 8, 8, 3, 1, 1, 3], "percent_imaginary": 1.8}, "mean_frequency_cm-1": null, "zero_point_energy_meV_per_atom": null, "vibrational_entropy_J_per_K_mol_atoms": null, "isochoric_heat_capacity_J_per_K_mol_atoms": null}, "structure": {"cell": {"a": 10.547, "b": 12.744, "c": 6.013}, "sites": [["Pb", "4c", 0, 0.1115, 0.25], ["Pb", "8g", 0.2151, 0.394, 0.25], ["Zr", "4c", 0, 0.6821, 0.25], ["F", "8e", 0.1363, 0, 0], ["F", "8f", 0, 0.3981, 0.0457], ["F", "8g", 0.167, 0.5899, 0.25], ["F", "16h", 0.121, 0.2256, 0.5394]], "relaxed_in": "r²SCAN", "starting_structure": "a measured one from the Crystallography Open Database"}, "ground_state": {"method": "r²SCAN", "program": "our DFT code", "energy_above_hull_meV_per_atom": 0, "magnetic_order": "none"}, "notes_on_the_results": {"notes": ["There are imaginary modes at 4 of the 6 wavevectors that were calculated. The lowest calculated mode is 48i cm⁻¹ at the zone-boundary point q = (1, 0, 0) ≡ (0, 1, 0). It has 96% of its kinetic energy on F. F moves furthest. So the crystal would distort at 0 K, unless zero-point motion prevents it. Heat can make such a structure stable, which harmonic phonons can't show.", "The sums over the modes don't count as values, since they need every mode to be real. With every imaginary mode, which is 1.8% of all, taken as a real one of the same size, the sums over the zone give a mean frequency of 213 cm⁻¹, a zero-point energy of 39.7 meV per atom, and at 298 K an entropy of 32.4 and a heat capacity of 22.3 J/(K·mol of atoms)."]}, "run_times": {"this_property": ["Our DFT code, r²SCAN single point (28 atoms, 32 k-points): 23 s on 4 vCPUs (AMD EPYC).", "Our DFT code, r²SCAN single point, 108 runs: from 9 s (28 atoms, 32 k-points) to 31 s (56 atoms, 16 k-points) on 16 vCPUs (AMD EPYC), summing to 33 min.", "Our DFT code, r²SCAN DFPT permittivity and Born charges with their ground state (28 atoms, 24 k-points, further k-points of its own for the field's response): 16 s on 16 vCPUs (AMD EPYC).", "phonopy, phonon spectrum and thermal properties from given force constants (28 atoms): 5 s on 4 vCPUs (AMD EPYC).", "phonopy, phonon density of states from given force constants (28 atoms): 2 s on 4 vCPUs (AMD EPYC).", "phonopy, phonon dispersion from given force constants (28 atoms): 2 s on 4 vCPUs (AMD EPYC).", "Together these used 9.0 vCPU-hours."]}}